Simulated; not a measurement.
{"formula": "CaMg2FeH8", "space_group": "P-3m1", "property": "spin–orbit splittings at the band edges", "method": {"name": "r²SCAN with spin–orbit coupling", "program": "dft", "known_error": "In our tests on 11 semiconductors with no atom heavier than tellurium, r²SCAN's split-off energies were typically 5% under the measured ones (in Carrier and Wei, arXiv:cond-mat/0403409), while its gaps are usually too narrow, and its spin splittings have had only one test against measurement (Sakano et al., arXiv:1205.3005)."}, "notes": ["The bands, and so the gap, were made self-consistent with spin–orbit coupling, with no atom moved.", "The crystal has an inversion, which with time reversal keeps every level twofold, so no band's spins are split.", "The remaining notes are on the crystal's structure and ground state.", "The gap in r²SCAN is typically 20 to 30% too narrow, by our tests."], "values": {"r²SCAN_gap_without_the_coupling_eV": 2.47, "r²SCAN_gap_with_the_coupling_eV": 2.46, "valence_top_at": "L", "conduction_bottom_at": "M", "valence_spin_splitting_meV": 0, "valence_spin_splitting_coefficient_α_eV_Å": 0, "conduction_spin_splitting_meV": 0, "conduction_spin_splitting_coefficient_α_eV_Å": 0}, "structure": {"cell": {"a": 4.429, "c": 6.167}, "sites": [["Ca", "1a", 0, 0, 0], ["Mg", "2d", "1/3", "2/3", 0.3695], ["Fe", "1b", 0, 0, 0.5], ["H", "2d", "1/3", "2/3", 0.0646], ["H", "6i", 0.1618, 0.8382, 0.6517]], "relaxed_in": "r²SCAN", "starting_structure": "a calculated one, made by putting other elements into a structure from the Materials Project or the Crystallography Open Database and relaxing it with the learned potential PET-OMat"}, "ground_state": {"method": "r²SCAN", "program": "dft", "energy_above_hull_meV_per_atom": 6, "magnetic_order": "none"}, "notes_on_the_results": {"notes": ["Without the coupling, neither edge is a threefold level that lies clear of the other bands, so no split-off energy is given."]}, "run_times": {"this_property": ["r²SCAN+SOC single point with band energies (12 atoms, 100 k-points, with a search for the band edges over many further k-points): 5 s on 16 vCPUs (AMD EPYC)."]}}